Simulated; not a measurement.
{"formula": "SrHfO3", "space_group": "R-3", "property": "phonon spectrum", "method": {"name": "harmonic phonons by finite displacements in r²SCAN", "program": "The DFT code for the forces and phonopy 4.13 for the interpolation, with our own scripts for the force constants and sums", "known_error": "In our tests of r²SCAN on insulators without moments, the highest optical frequency at Γ, without any longitudinal shift, was typically 1.3% from the measured one (91 crystals) and the entropy at 298 K 1.2% (62), with nine in ten within about 6 and 4%, but one soft polar mode was 30% too low."}, "notes": ["The force constants are from frozen waves at 4 distinct wavevectors, on a superlattice that is at least 11 Å across.", "The LO–TO splitting is from Born charges and ε∞ found by perturbation theory with r²SCAN.", "The optical frequencies at Γ are without the shift of the longitudinal modes.", "The sums over the modes are given whether or not the crystal survives to each temperature, and leave out anharmonicity and thermal expansion.", "An instability between the calculated wavevectors could be missed, as could a weak one to a uniform strain.", "The Debye temperature is that of a Debye spectrum with the same mean frequency, and can lie far from the usual one, which rests on the sound waves.", "The dispersion's lines are in the reciprocal axes of the conventional cell, and run from Γ up to the wave that doubles the primitive cell. A point with * is interpolated, which is least sure for the lowest branches, and can make a real mode imaginary. At ζ = 0 the longitudinal modes have their shift for that direction.", "Wavevectors q are in the reciprocal axes of the conventional cell.", "The values leave out spin–orbit coupling.", "The remaining notes are on the crystal's structure and ground state.", "The gap in r²SCAN is typically 20 to 30% too narrow, by our tests."], "caution": "The crystal's structure or ground state is in some doubt; see the notes after the results.", "values": {"has_imaginary_modes": false, "highest_frequency_cm-1": 679, "optical_frequencies_at_gamma_cm-1": [116, 140, 140, 153, 162, 162, 164, 204, 204, 242, 242, 266, 286, 300, 300, 382, 382, 411, 458, 458, 469, 478, 478, 549, 549, 647, 665], "highest_longitudinal_frequency_at_gamma_cm-1": 679, "frequencies_at_zone_boundary_cm-1": {"q = (1/2, 0, 1/2)": [31, 74, 87, 98, 110, 117, 151, 161, 165, 181, 190, 206, 249, 249, 260, 266, 306, 348, 399, 410, 420, 444, 454, 476, 488, 545, 576, 598, 658, 668], "q = (0, 1/2, 1)": [65, 76, 83, 91, 106, 126, 141, 146, 156, 166, 196, 205, 251, 260, 267, 275, 315, 335, 392, 413, 419, 436, 465, 490, 496, 545, 553, 594, 656, 663], "q = (0, 0, 3/2)": [69, 69, 83, 102, 102, 117, 139, 174, 174, 188, 205, 205, 245, 245, 260, 295, 300, 300, 367, 367, 465, 465, 471, 475, 475, 554, 554, 578, 650, 679]}, "dispersion_cm-1": {"(ζ, 0, 0)": {"ζ = 0": [0, 0, 0, 116, 140, 145, 153, 162, 162, 164, 204, 204, 242, 242, 266, 286, 300, 344, 382, 411, 449, 458, 458, 469, 478, 549, 549, 642, 647, 665], "ζ = 3/4*": [49, 74, 85, 99, 110, 124, 140, 152, 166, 179, 204, 206, 241, 253, 273, 277, 299, 335, 375, 403, 440, 450, 467, 477, 504, 524, 557, 600, 647, 674], "ζ = 3/2": [65, 76, 83, 91, 106, 126, 141, 146, 156, 166, 196, 205, 251, 260, 267, 275, 315, 335, 392, 413, 419, 436, 465, 490, 496, 545, 553, 594, 656, 663]}, "(ζ, ζ, 0)": {"ζ = 0": [0, 0, 0, 116, 140, 145, 153, 162, 162, 164, 204, 204, 242, 242, 266, 286, 300, 344, 382, 411, 449, 458, 458, 469, 478, 549, 549, 642, 647, 665], "ζ = 1/3*": [64, 78, 83, 102, 105, 105, 136, 147, 160, 188, 196, 204, 247, 262, 266, 292, 305, 337, 394, 408, 415, 444, 450, 468, 499, 549, 575, 589, 661, 664], "ζ = 1/2": [65, 76, 83, 91, 106, 126, 141, 146, 156, 166, 196, 205, 251, 260, 267, 275, 315, 335, 392, 413, 419, 436, 465, 490, 496, 545, 553, 594, 656, 663]}, "(0, 0, ζ)": {"ζ = 0": [0, 0, 0, 116, 140, 140, 153, 162, 162, 204, 204, 204, 242, 242, 266, 288, 300, 300, 382, 382, 458, 458, 469, 478, 478, 549, 549, 583, 647, 679], "ζ = 3/4*": [42, 42, 71, 112, 122, 122, 141, 170, 170, 197, 205, 205, 243, 243, 266, 291, 301, 301, 373, 373, 462, 462, 470, 477, 477, 552, 552, 580, 649, 679], "ζ = 3/2": [69, 69, 83, 102, 102, 117, 139, 174, 174, 188, 205, 205, 245, 245, 260, 295, 300, 300, 367, 367, 465, 465, 471, 475, 475, 554, 554, 578, 650, 679]}}, "density_of_states": {"bin_width_cm-1": 40, "percent_of_modes": [1, 6, 11, 10, 8, 5, 12, 5, 3, 4, 6, 9, 4, 5, 4, 1, 7]}, "mean_frequency_cm-1": 313, "mean_frequency_by_element_cm-1": {"Sr": 143, "Hf": 164, "O": 419}, "debye_temperature_of_the_mean_frequency_K": 600, "widest_gap_cm-1": 28, "branch_groups": [{"branches": 12, "range_cm-1": [0, 212], "kinetic_energy_percent": {"Sr": 46, "Hf": 43, "O": 11}}, {"branches": 6, "range_cm-1": [240, 348], "kinetic_energy_percent": {"O": 84}}, {"branches": 12, "range_cm-1": [367, 679], "kinetic_energy_percent": {"O": 97}}], "zero_point_energy_meV_per_atom": 58.2, "vibrational_free_energy_meV_per_atom": {"50 K": 58, "100 K": 56, "200 K": 44, "298 K": 25, "600 K": -73, "1000 K": -259}, "vibrational_entropy_J_per_K_mol_atoms": {"50 K": 2.0, "100 K": 6.5, "200 K": 15.4, "298 K": 22.8, "600 K": 38.2, "1000 K": 50.5}, "isochoric_heat_capacity_J_per_K_mol_atoms": {"50 K": 4.0, "100 K": 9.4, "200 K": 16.5, "298 K": 20.1, "600 K": 23.5, "1000 K": 24.4}, "isochoric_specific_heat_at_298_K_J_per_g_K": 0.319, "mean_on_site_force_constant_N_per_m": {"Sr": 128, "Hf": 395, "O": 187}, "rms_displacement_along_one_axis_at_298_K_Å": {"Sr": 0.088, "Hf": 0.065, "O": 0.088}, "rms_displacement_along_one_axis_at_0_K_Å": {"Sr": 0.04, "Hf": 0.028, "O": 0.056}, "rms_displacement_by_axis_at_298_K_Å": {"Sr": {"c": 0.083, "perpendicular to c": 0.09}, "Hf": {"c": 0.071, "perpendicular to c": 0.062}, "O": {"c": 0.087, "perpendicular to c": 0.089}}}, "measured": ["Measured on SrHfO3 (orthorhombic perovskite, Pnma): Debye temperature 490 K (ceramic, from elastic constants, 91% dense, ultrasonic pulse-echo).", "Measured on SrHfO3 (Pnma): heat capacity 103.9 J/(mol K) (300 K).", "Measured on SrHfO3 (Pnma): standard entropy 113 J/(mol K) (298 K)."], "structure": {"cell": {"a": 5.648, "c": 16.065}, "sites": [["Sr", "6c", 0, 0, 0.134], ["Hf", "6c", 0, 0, 0.3456], ["O", "18f", 0.0153, 0.4059, 0.9264]], "relaxed_in": "r²SCAN", "starting_structure": "a calculated one from the Open Quantum Materials Database"}, "ground_state": {"method": "r²SCAN", "program": "dft", "energy_above_hull_meV_per_atom": 86, "magnetic_order": "none"}, "notes_on_the_results": {"notes": ["The zone's boundary is listed only where a wave doubles the cell. The softest mode there has 41% of its kinetic energy on Sr, 35% on Hf and 24% on O, and moves the atoms mostly perpendicular to c. O moves furthest.", "The remaining notes are on the crystal's structure and ground state.", "The crystal lies 86 meV per atom above another structure of this formula, one from the Materials Project in space group Pnma."]}, "run_times": {"this_property": ["r²SCAN single point, 48 runs: from 13 s (10 atoms, 4×4×4 k-mesh) to 54 s (20 atoms, 32 k-points) on 4 vCPUs (Intel Xeon), summing to 36 min.", "r²SCAN DFPT permittivity and Born charges with their ground state (10 atoms, 4×4×4 k-mesh, further k-points of its own for the field's response): 14 s on 16 vCPUs (Intel Xeon).", "phonopy, phonon spectrum and thermal properties from given force constants (10 atoms): 5 s on 4 vCPUs (AMD EPYC).", "phonopy, phonon density of states from given force constants (10 atoms): 2 s on 4 vCPUs (AMD EPYC).", "phonopy, phonon dispersion from given force constants (10 atoms): 1 s on 4 vCPUs (AMD EPYC).", "Together these used 2.5 vCPU-hours."]}}